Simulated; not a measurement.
{"formula": "Gd2FeSbO7", "space_group": "Imma", "property": "refractive index and optical absorption", "method": {"name": "r²SCAN+U by independent particles, moved to HSE06's gap, without excitons, local fields, phonons or spin–orbit coupling", "program": "dft", "known_error": "We have no test on magnets, and in our tests on 54 other crystals with direct gaps over 1.2 eV, it missed the refractive index measured below the gap by 3% on average."}, "notes": ["In a magnet one shift for all transitions is crude, and those within an ion's own shell, which colour many such crystals, are missing. If p, d or f levels of Sb form a band edge, spin–orbit coupling mixes them, which can brighten a weak or forbidden transition, though not one that parity forbids. r²SCAN+U misplaces the f levels of Gd, so the transitions from or to them are unreliable.", "The onsets share the error of HSE06's gap. In our tests on 44 magnetic insulators of 3d metals, HSE06 missed the measured gap, mostly an edge of absorption, by 0.7 eV on average, and was usually too wide.", "Coordinates of k are in the reciprocal axes of the conventional cell.", "The remaining notes are on the crystal's structure and ground state.", "In our tests on oxides, the gap in r²SCAN with a U missed measured ones by 0.5 eV on average, and was about as often too wide as too narrow.", "r²SCAN+U can choose the wrong magnetic order, or give one to a crystal that really has none."], "caution": "Some of these results are doubtful; see the notes after them.", "values": {"refractive_index_at_long_wavelengths": 2.06, "electronic_permittivity": 4.22, "refractive_index_at_589_nm": 2.11, "refractive_index_at_589_nm_by_polarisation": {"along a": 2.15, "along b": 2.08, "along c": 2.1}, "birefringence_at_long_wavelengths": 0.058, "birefringence_at_589_nm": 0.074, "abbe_number": 26, "onset_of_direct_absorption_at_1_per_μm_eV": 3.63, "onset_above_band_gap_eV": 0.23, "onset_of_direct_absorption_at_10_per_μm_eV": 4.43, "direct_absorption_at_589_nm_per_μm": 0, "efficiency_of_an_ideal_solar_cell_0.5_μm_thick_by_direct_absorption_percent": 0.7}, "structure": {"cell": {"a": 7.253, "b": 7.364, "c": 10.297}, "sites": [["Gd", "4a", 0, 0, 0], ["Gd", "4c", 0.25, 0.25, 0.25], ["Fe", "4d", 0.25, 0.25, 0.75], ["Sb", "4b", 0, 0, 0.5], ["O", "4e", 0, 0.25, 0.1265], ["O", "4e", 0, 0.25, 0.4234], ["O", "4e", 0, 0.25, 0.8356], ["O", "16j", 0.2016, 0.0374, 0.6253]], "relaxed_in": "r²SCAN+U (U = 2.5 eV on Fe)", "starting_structure": "a calculated one from the Materials Project"}, "ground_state": {"method": "r²SCAN+U", "program": "dft", "energy_above_hull_meV_per_atom": 0, "magnetic_order": "antiferromagnetic", "kind_of_order_is_decided_in_this_method": false}, "notes_on_the_results": {"notes": ["Every transition is moved up by 1.01 eV, which makes the least direct gap 3.61 eV, as in HSE06. The band gap in HSE06 is 3.40 eV, and without phonons nothing is absorbed between the two.", "The transition across r²SCAN+U's least direct gap, at the zone-boundary point k = (0.5, 0.5, 0), is weak: its Kane energy 2|p|²/m is 0.07 eV, as a mean over polarisations (0.02 along a, 0.18 along b and 0.02 along c). The first transition at that point whose mean Kane energy is 1 eV or more lies 2.84 eV higher.", "The polarisations' onsets lie close together: their spread, from where one reaches 1 per μm to where all do, is 0.03 eV.", "Up to 11 eV, the mean ε₂, smoothed by 0.1 eV, has peaks of 0.64 at 3.9 eV and 4.4 at 9.2 eV.", "The order of its spins splits polarisations that the given structure makes alike, so the spread of the onsets is unsure, and the birefringence may owe something to that order.", "The remaining notes are on the crystal's structure and ground state.", "The magnetic order is undecided, since the lowest states are too close to rank with confidence."]}, "run_times": {"this_property": ["HSE06 single point with band energies (22 atoms, 3×3×3 k-mesh, bands at 5 k-points, spin-polarised): 2.1 min on 16 vCPUs (Intel Xeon).", "r²SCAN+U single point with independent-particle optics (22 atoms, 5×5×5 k-mesh, 229 bands, k·p interpolation between the k-points, spin-polarised): 3.7 min on 16 vCPUs (Intel Xeon).", "r²SCAN+U single point with independent-particle optics (22 atoms, 5×5×5 k-mesh, 1 k-point for the optics, 92 empty bands, spin-polarised): 2.6 min on 16 vCPUs (Intel Xeon).", "Together these used 2.3 vCPU-hours."]}}